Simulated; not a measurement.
{"formula": "C18H20N2S2", "space_group": "P-1", "property": "relaxed structure and formation energy", "method": {"name": "r²SCAN+rVV10", "program": "dft", "known_error": "On molecular and organic crystals with hydrogen in our tests, none with a Hubbard U, it put 14 formation energies 0.1 eV per atom below their measured enthalpies, and made volumes 5% too small, on average. Its competing phases and elements may have used any of our builds. Put on one zero, their energies agreed within 0.13 meV per atom in nine of ten, but about one magnetic run in fifty ended in another state."}, "notes": ["The hull is built from a list of measured and predicted phases of these elements, in the same method. Most of those were relaxed by a learned potential and then loosely by DFT, which in a few left the potential's cell as it was.", "The formation energy leaves out zero-point energy, which matters with so much hydrogen.", "The cohesive energy is relative to free atoms, and not to free molecules.", "An organic compound can lie far above the hull and still keep, since its bonds change only over high barriers.", "The groups are judged by their atoms' distances, and leave out bonds to metals.", "A label such as C1 counts that element's sites, in the structure's order.", "The formation energy is relative to graphite, H₂ molecules, N₂ molecules and orthorhombic S₈.", "Our list of phases has no other structure of this formula, so none was compared.", "In a crystal of molecules, the gap in r²SCAN+rVV10 was typically 35 to 45% narrower than by G₀W₀ in our tests."], "values": {"formation_energy_eV_per_atom": -0.01, "energy_above_hull_meV_per_atom": 183, "cohesive_energy_eV_per_atom": 4.8, "band_gap_eV": 2.74, "gap_is_direct": false, "least_direct_gap_eV": 2.97, "density_g_per_cm3": 1.41, "volume_Å3_per_atom": 9.22, "magnetic_order": "none", "covalent_groups_of_non_metals_per_formula_unit": {"C18H20N2S2": 1}, "dimensions_of_bonding": 0, "is_polar": false, "nearest_neighbours_Å": {"C–H": 1.08, "C–N": 1.27, "C–C": 1.39, "C–S": 1.77}, "neighbours": {"C1": "2 H at 1.10 Å (107° apart), 1 N at 1.44 Å and 1 C at 1.53 Å (N–C–C 110°)", "C2": "3 H at 1.09 Å and 1 S at 1.80 Å", "C3": "1 H at 1.10 Å, 1 N at 1.27 Å and 1 C at 1.46 Å (N–C–C 122°)", "C4, C5, C6 and C9": "1 H at 1.08 Å and 2 C at 1.39 to 1.40 Å (C–C–C 119 to 121°)", "C7": "3 C (1 at 1.40, 1 at 1.41 and 1 at 1.46 Å)", "C8": "2 C at 1.40 and 1.41 Å (119° apart) and 1 S at 1.77 Å", "H1, H2, H3, H4, H5, H6, H7, H8, H9 and H10": "1 C at 1.08 to 1.10 Å", "N": "2 C at 1.27 and 1.44 Å (118° apart)", "S": "2 C at 1.77 and 1.80 Å (103° apart)"}, "lowest_mixture_of_other_formulas": [{"formula": "CH4", "space_group": "I-43m", "share_of_atoms": 0.357, "formation_energy_eV_per_atom": -0.258, "structure_is_from": "the Materials Project"}, {"formula": "C", "share_of_atoms": 0.357}, {"formula": "(NH4)2S", "space_group": "Fm-3m", "share_of_atoms": 0.196, "formation_energy_eV_per_atom": -0.377, "structure_is_from": "OQMD"}, {"formula": "(NH4)2S5", "space_group": "P2_1/c", "share_of_atoms": 0.089, "formation_energy_eV_per_atom": -0.3, "structure_is_from": "the Materials Project"}], "energy_above_that_mixture_meV_per_atom": 183}, "measured": ["Measured at 298 K: a = 4.929 Å, b = 7.326 Å, c = 11.923 Å, α = 86.40°, β = 86.20° and γ = 79.51° (Dutta et al., Dalton transactions, 2013; COD 7022091). The relaxed volume is 8.2% smaller. In the measured cell, the relaxed fractional coordinates put every atom but H within 0.16 Å of its measured place, and every H within 0.34 Å. A measured place of H is often rough, above all where it was found with X-rays, which hardly see H and put it too near the atom that it is bonded to.", "Measured: volume 10.04 Å³/atom (298 K, diffraction)."], "structure": {"cell": {"a": 4.736, "b": 6.931, "c": 12.212, "alpha": 86.86, "beta": 85.13, "gamma": 75.97}, "sites": [["C", "2i", 0.0466, 0.4419, 0.0532], ["C", "2i", 0.2053, 0.2713, 0.5162], ["C", "2i", 0.2347, 0.7207, 0.8263], ["C", "2i", 0.2525, 0.0047, 0.331], ["C", "2i", 0.2578, 0.8559, 0.2589], ["C", "2i", 0.4023, 0.02, 0.8653], ["C", "2i", 0.406, 0.8672, 0.7945], ["C", "2i", 0.4211, 0.1433, 0.3061], ["C", "2i", 0.431, 0.8426, 0.1605], ["H", "2i", 0.0223, 0.5459, 0.1204], ["H", "2i", -0.0218, 0.2908, 0.4981], ["H", "2i", 0.1148, 0.0131, 0.4067], ["H", "2i", 0.1243, 0.7504, 0.2796], ["H", "2i", 0.2186, 0.3764, 0.5777], ["H", "2i", 0.2139, 0.6192, 0.7627], ["H", "2i", 0.2786, 0.3671, 0.0415], ["H", "2i", 0.2627, 0.0282, 0.9409], ["H", "2i", 0.294, 0.1211, 0.5485], ["H", "2i", 0.4299, 0.7285, 0.1035], ["N", "2i", 0.117, 0.7076, 0.9231], ["S", "2i", 0.4247, 0.3309, 0.3977]], "relaxed_in": "r²SCAN+rVV10", "before_relaxation": {"source": "a measured one from the Crystallography Open Database", "space_group": "P-1", "cell": {"a": 4.929, "b": 7.326, "c": 11.923, "alpha": 86.4, "beta": 86.2, "gamma": 79.51}, "sites": [["C", "2i", 0.0432, 0.4464, 0.0543], ["C", "2i", 0.2048, 0.2785, 0.5154], ["C", "2i", 0.2314, 0.7165, 0.8251], ["C", "2i", 0.2632, 0.0106, 0.33], ["C", "2i", 0.2775, 0.8663, 0.2598], ["C", "2i", 0.3877, 0.0094, 0.8615], ["C", "2i", 0.4001, 0.8615, 0.7926], ["C", "2i", 0.4248, 0.1482, 0.3056], ["C", "2i", 0.4513, 0.8548, 0.1644], ["H", "2i", 0.0148, 0.5299, 0.1157], ["H", "2i", 0.019, 0.2817, 0.4947], ["H", "2i", 0.145, 0.0167, 0.3943], ["H", "2i", 0.1687, 0.776, 0.277], ["H", "2i", 0.2046, 0.3669, 0.5716], ["H", "2i", 0.2075, 0.6345, 0.7716], ["H", "2i", 0.2379, 0.3923, 0.0473], ["H", "2i", 0.2699, 0.0176, 0.926], ["H", "2i", 0.2793, 0.1562, 0.5452], ["H", "2i", 0.4611, 0.7567, 0.1175], ["N", "2i", 0.1199, 0.7003, 0.9218], ["S", "2i", 0.4129, 0.3359, 0.3938]]}}, "notes_on_the_results": {"notes": ["DFT reaches this structure both by itself and after a learned potential has taken the relaxation's first steps. No distortion of lower symmetry was looked for, except any that an order of spins or orbitals brings, so the crystal may be unstable against one.", "Its volume ends 8% smaller than in the measured structure from which it began. The calculation leaves out thermal and zero-point expansion.", "The strongest bonds, judged by their lengths, form separate C₁₈H₂₀N₂S₂ groups, and the shortest contact between those is H–H at 2.18 Å. Between atoms other than H it is C–C at 3.29 Å.", "No moments survive from a start with parallel spins.", "The band gap is indirect, from the zone-boundary point k = (0.5, 0, 0) to the zone-boundary point k = (0, 0.5, 0.5). The least direct gap lies at the zone-boundary point k = (0.5, 0, 0). Here k is in the reciprocal axes of the conventional cell."]}, "run_times": {"relaxation_and_ground_state": ["The learned potential PET-MAD, first guess at the structure, which DFT may not use (42 atoms): 32 s on 4 vCPUs (AMD EPYC).", "r²SCAN+rVV10 single point, 2 runs (42 atoms, 24 k-points, spin-polarised): 8 s each on 16 vCPUs (AMD EPYC).", "r²SCAN+rVV10 relaxation, 5 runs (42 atoms): from 8 s (30 k-points, 2 steps) to 29 s (24 k-points, 16 steps) on 16 vCPUs (AMD EPYC), summing to 77 s.", "r²SCAN+rVV10 single point with band energies, 3 runs (42 atoms, 30 k-points): from 7 s (bands at 15 k-points) to 13 s (bands at 132 k-points) on 16 vCPUs (AMD EPYC), summing to 29 s.", "Together these used 35 vCPU-minutes."]}}